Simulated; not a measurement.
{"material": "amorphous SiO₂/largely crystalline HfO₂ with an oxide layer of 50% Ga and 50% In, at 10.9×10¹⁴ cations/cm²", "family": "thinner and thicker dipole layers between amorphous silica and largely crystalline hafnia", "design": {"dopant": "In", "codopant": "Ga", "share": 50, "cations": 12}, "added_cations_1e14_per_cm2": {"Ga": 5.44, "In": 5.44}, "method": "Learned potentials made this structure. NEP89 quenched the two films, and PET-MAD relaxed them, and then, with every mass set to 25 u, melted the middle of the stack at 5000 K, held it at 3200 K for 4.5 ps, cooled it to 1400 K in 9 ps and then to 100 K, and relaxed it. r²SCAN at 500 eV (PAW, Γ point, dipole correction) then relaxed it for up to 12 steps, towards 0.12 eV/Å. Atoms tagged 0 stayed where the potentials put them, and those tagged 2 moved as one body. The undoped stacks' and crystalline oxides' values were calculated beforehand in the DFT code, with the same PAW files. A threshold shift is the vacuum step of a blank, which is the same stack with a layer of HfO₂, less this stack's. The blank's layer has as many cations as this one. What HSE06 adds to the blank is taken from a blank with eight. No cell was tested for whether bonds still join the silica to the hafnia.", "check_against_measurements": "At this dose the method failed its check. With La, Al and Y, mean shifts from the blank were 0.37 V off, where predicting no shift gives 0.29, though the three came out in the measured order. From the stack with no layer, which wasn't the check's zero, they were 0.20 V off. The measured values were interpolated or scaled from other doses, and the other elements and quantities are unchecked at this one. No measured shift was compared for Ga. No measured shift was compared for In.", "limits": "There is no silicon channel, gate metal or fixed charge, and the layer was put at the interface by hand. The potentials have no explicit long-range electrostatics. PET-MAD's energies favour large dipoles more than r²SCAN's do, so it probably exaggerates differences between layers. The slab's free faces can set its gap. The melt's height is fixed by an assumed volume for each oxide, which the added thickness mostly repeats.", "note": "This is one small glass. Its step scatters from glass to glass by 0.6 to 1.2 V, depending on the layer, so only the mean of many is a prediction. A state's shares are as the DFT code divides it among the atoms, and another division would give other shares.", "zero_of_the_shifts": "The blank only adds HfO₂ to HfO₂, which should shift nothing, yet its vacuum step lies 0.41 ± 0.05 V from that of the stack with no layer, for an unknown cause. So the zero of these shifts is unsure by about that much, and those from the blank were mostly more negative than the measured ones. This layer's mean shift is negative from the blank and positive from the stack with no layer, so the calculation doesn't show which way it moves a threshold.", "threshold_shift_of_all_cells_V": {"mean": -0.045, "standard_error": 0.074, "cells": 126, "mean_from_the_stack_with_no_layer": 0.359}, "r2SCAN": {"vacuum_step_hafnia_less_silica_eV": -1.929, "slab_gap_eV": 3.228, "highest_filled_state_shares": {"O": 0.95, "Si": 0.0, "Hf": 0.04, "Ga": 0.0, "In": 0.01}, "lowest_empty_state_shares": {"O": 0.56, "Si": 0.03, "Hf": 0.05, "Ga": 0.08, "In": 0.28}, "threshold_shift_V": -0.617, "largest_force_left_eV_per_angstrom": 0.664, "dopants": {"Ga": {"effective_coordination_number": 4.15, "oxygen_bond_angstrom": 1.876, "share_of_its_oxygens_on_Si": 0.55, "share_of_its_oxygens_on_Hf": 0.32}, "In": {"effective_coordination_number": 5.27, "oxygen_bond_angstrom": 2.158, "share_of_its_oxygens_on_Si": 0.26, "share_of_its_oxygens_on_Hf": 0.63}}, "Si_O_Si_bridges": 41, "oxygens_on_one_Si": 14, "O_O_bonds": 0}, "structure_from_the_learned_potentials": {"cell_angstrom": [10.5, 10.5, 30.0], "elements": "O O Si O O O O Si Si O O Si O O O Si O O Si Si Si O O Si O O O Si O O Si Si O O O O O Si Si O O O Si Si O O Si O O Si O O O O O O O O O Si O Si Si O O O O Si Si O O Si Hf O O O Hf Hf O O O Hf O Hf O Hf Hf O O Hf Hf O O O O Hf O O O O Hf Hf O Hf Hf O O O O O O O O O Hf Hf Hf Hf O O O O O Hf O O Hf O O O O Hf O O O Hf Hf O O O Hf O O O O O Ga O Ga O In O In In O O In O Ga O Ga O O Ga In O O Ga O O O In O O", "tags": "100010111010110001101101111100110011101101010001000101011110010100001000112212121111212222222122211212122112112211121222122111111112122211221221111111111111111111111111111111", "positions_angstrom": [[9.314, 9.784, 12.662], [0.514, 7.755, 8.009], [7.578, 5.099, 6.048], [5.448, 2.96, 7.402], [1.04, 10.144, 10.787], [6.96, 9.418, 5.831], [9.103, 6.614, 12.445], [9.407, 3.065, 12.156], [3.76, 1.263, 10.442], [1.35, 4.02, 5.464], [9.574, 6.478, 16.552], [0.034, 3.964, 6.448], [2.355, 1.858, 11.099], [6.886, 0.371, 12.919], [3.249, 5.728, 5.694], [6.077, 6.374, 8.302], [7.47, 6.648, 5.474], [9.945, 6.424, 9.831], [1.014, 1.047, 11.595], [3.808, 7.034, 6.458], [4.961, 5.093, 10.638], [7.847, 2.803, 12.462], [5.039, 7.69, 5.629], [7.819, 9.814, 12.066], [1.087, 6.001, 11.844], [7.163, 8.337, 12.275], [7.784, 10.267, 10.507], [7.782, 7.157, 13.217], [6.71, 7.757, 7.735], [0.316, 5.029, 7.639], [7.885, 0.795, 9.243], [2.371, 9.457, 10.156], [4.504, 6.445, 7.832], [2.979, 3.756, 7.535], [9.566, 4.352, 11.203], [3.711, 10.165, 10.674], [5.028, 1.755, 11.246], [4.164, 3.02, 8.359], [10.019, 5.874, 11.362], [0.804, 3.808, 16.055], [4.05, 3.232, 5.211], [1.974, 5.873, 9.357], [5.555, 2.891, 5.796], [9.13, 7.912, 15.985], [9.461, 0.794, 8.642], [3.743, 1.508, 8.767], [9.966, 0.881, 7.112], [7.544, 2.302, 9.68], [0.534, 10.145, 6.8], [2.902, 4.169, 5.944], [2.411, 9.718, 8.539], [5.988, 6.114, 9.893], [6.595, 4.036, 5.284], [5.783, 4.252, 11.745], [0.008, 2.388, 6.836], [6.422, 2.481, 14.692], [5.894, 0.051, 15.36], [2.434, 7.974, 10.715], [2.708, 3.1, 14.395], [0.559, 6.25, 8.65], [9.084, 4.483, 5.882], [6.92, 0.914, 14.438], [1.488, 8.949, 7.454], [4.466, 3.964, 9.616], [8.576, 0.774, 6.302], [6.12, 1.372, 5.621], [6.996, 5.216, 7.583], [7.029, 0.372, 6.557], [2.304, 6.394, 10.858], [2.605, 8.134, 6.568], [6.599, 0.377, 8.181], [6.583, 7.89, 6.11], [2.091, 5.675, 19.301], [3.233, 9.041, 21.099], [6.7, 5.619, 24.781], [1.782, 0.371, 22.975], [4.663, 3.825, 20.724], [2.892, 9.118, 23.257], [2.878, 2.023, 17.205], [9.558, 3.869, 22.776], [0.916, 7.32, 19.017], [9.957, 3.968, 20.69], [8.44, 2.18, 21.03], [7.247, 5.653, 19.527], [4.258, 2.121, 24.745], [2.056, 2.226, 19.362], [0.306, 0.368, 24.362], [4.312, 0.372, 22.781], [9.507, 2.12, 24.736], [2.895, 2.121, 23.266], [8.142, 5.618, 23.253], [9.505, 5.624, 24.732], [6.702, 9.114, 24.781], [3.19, 2.15, 21.147], [1.449, 2.119, 24.789], [5.557, 0.365, 24.366], [4.309, 3.868, 22.782], [8.413, 0.415, 18.984], [6.721, 5.316, 17.36], [7.028, 3.866, 22.974], [4.653, 7.382, 20.661], [5.556, 7.366, 24.359], [8.583, 7.268, 19.268], [5.556, 3.867, 24.367], [8.144, 2.118, 23.259], [8.488, 5.527, 21.188], [0.544, 5.651, 20.834], [1.779, 3.869, 22.976], [5.782, 9.154, 20.694], [8.368, 2.65, 17.194], [9.556, 7.368, 22.77], [7.028, 0.367, 22.972], [8.701, 4.124, 19.105], [3.215, 5.638, 21.056], [2.799, 3.802, 16.207], [0.304, 3.869, 24.364], [7.317, 2.28, 19.292], [2.892, 5.62, 23.259], [1.448, 5.621, 24.783], [9.56, 0.372, 22.774], [5.749, 5.662, 20.999], [4.306, 7.366, 22.775], [6.701, 2.115, 24.785], [4.57, 0.241, 20.81], [0.832, 3.976, 18.89], [0.522, 9.348, 20.472], [9.755, 0.363, 20.648], [5.771, 1.836, 20.612], [0.488, 2.082, 20.673], [5.243, 7.608, 15.948], [2.971, 9.785, 17.021], [0.304, 7.368, 24.356], [8.542, 9.191, 21.104], [1.775, 7.369, 22.964], [4.259, 9.116, 24.732], [8.142, 9.117, 23.251], [4.891, 6.323, 17.271], [3.362, 0.486, 19.216], [7.026, 7.368, 22.964], [1.45, 9.115, 24.781], [10.016, 7.473, 20.608], [9.508, 9.119, 24.727], [4.257, 5.621, 24.737], [0.66, 0.709, 18.315], [3.525, 7.281, 18.971], [10.156, 1.873, 11.325], [6.286, 9.032, 16.269], [0.428, 1.101, 15.597], [1.72, 0.558, 16.747], [5.787, 1.783, 17.812], [6.388, 3.374, 16.634], [2.931, 5.552, 17.268], [2.165, 9.035, 19.05], [5.835, 4.301, 13.791], [6.728, 6.048, 13.619], [4.797, 4.513, 15.696], [7.297, 8.963, 19.175], [8.227, 7.847, 14.634], [4.459, 0.474, 17.565], [8.451, 0.659, 15.001], [6.596, 2.591, 11.168], [3.366, 3.818, 19.209], [3.717, 5.803, 11.371], [10.099, 10.329, 14.195], [9.237, 0.681, 16.978], [8.064, 8.832, 16.963], [1.026, 0.828, 13.241], [0.976, 2.542, 14.36], [5.958, 7.136, 18.94], [6.155, 3.908, 19.35], [5.679, 9.634, 17.952], [9.732, 4.48, 17.171], [10.09, 3.335, 13.584], [10.269, 9.082, 15.664]]}, "structure_after_r2SCAN": {"cell_angstrom": [10.5, 10.5, 30.0], "elements": "O O Si O O O O Si Si O O Si O O O Si O O Si Si Si O O Si O O O Si O O Si Si O O O O O Si Si O O O Si Si O O Si O O Si O O O O O O O O O Si O Si Si O O O O Si Si O O Si Hf O O O Hf Hf O O O Hf O Hf O Hf Hf O O Hf Hf O O O O Hf O O O O Hf Hf O Hf Hf O O O O O O O O O Hf Hf Hf Hf O O O O O Hf O O Hf O O O O Hf O O O Hf Hf O O O Hf O O O O O Ga O Ga O In O In In O O In O Ga O Ga O O Ga In O O Ga O O O In O O", "tags": "100010111010110001101101111100110011101101010001000101011110010100001000112212121111212222222122211212122112112211121222122111111112122211221221111111111111111111111111111111", "positions_angstrom": [[9.46, 9.776, 12.331], [0.514, 7.755, 8.009], [7.578, 5.099, 6.048], [5.448, 2.96, 7.402], [1.155, 10.351, 10.775], [6.96, 9.418, 5.831], [9.508, 6.963, 12.526], [9.572, 3.147, 12.408], [3.919, 1.264, 10.43], [1.35, 4.02, 5.464], [10.256, 6.515, 16.095], [0.034, 3.964, 6.448], [2.597, 1.976, 11.147], [7.095, 0.315, 12.925], [3.249, 5.728, 5.694], [6.077, 6.374, 8.302], [7.47, 6.648, 5.474], [10.012, 6.359, 9.896], [1.231, 1.235, 11.605], [3.808, 7.034, 6.458], [5.053, 5.062, 10.653], [7.979, 2.806, 12.555], [5.039, 7.69, 5.629], [7.906, 9.759, 11.956], [1.278, 5.928, 11.826], [7.271, 8.286, 12.299], [7.722, 10.216, 10.427], [8.064, 7.208, 13.223], [6.71, 7.757, 7.735], [0.316, 5.029, 7.639], [7.888, 0.792, 9.217], [2.407, 9.517, 10.155], [4.504, 6.445, 7.832], [2.979, 3.756, 7.535], [9.539, 4.538, 11.624], [3.781, 10.17, 10.658], [5.25, 1.663, 11.176], [4.164, 3.02, 8.359], [10.195, 5.969, 11.465], [1.261, 3.868, 16.135], [4.05, 3.232, 5.211], [2.028, 5.959, 9.302], [5.555, 2.891, 5.796], [9.851, 7.96, 15.616], [9.461, 0.794, 8.642], [3.743, 1.508, 8.767], [9.966, 0.881, 7.112], [7.672, 2.314, 9.692], [0.534, 10.145, 6.8], [2.902, 4.169, 5.944], [2.411, 9.718, 8.539], [6.065, 6.074, 9.885], [6.595, 4.036, 5.284], [5.88, 4.238, 11.788], [0.008, 2.388, 6.836], [6.824, 2.339, 14.793], [6.551, -0.105, 15.48], [2.364, 8.043, 10.765], [3.074, 3.11, 14.464], [0.559, 6.25, 8.65], [9.084, 4.483, 5.882], [7.363, 0.839, 14.417], [1.488, 8.949, 7.454], [4.514, 3.929, 9.648], [8.576, 0.774, 6.302], [6.12, 1.372, 5.621], [6.996, 5.216, 7.583], [7.029, 0.372, 6.557], [2.413, 6.443, 10.8], [2.605, 8.134, 6.568], [6.599, 0.377, 8.181], [6.583, 7.89, 6.11], [3.234, 5.668, 19.345], [4.558, 9.026, 21.042], [8.053, 5.616, 24.719], [3.134, 0.368, 22.913], [5.931, 3.828, 20.657], [4.245, 9.115, 23.195], [3.607, 2.175, 17.26], [10.911, 3.866, 22.715], [2.103, 7.358, 19.024], [11.211, 3.907, 20.59], [9.756, 2.185, 20.9], [8.492, 5.604, 19.514], [5.611, 2.118, 24.684], [3.313, 2.214, 19.429], [1.659, 0.365, 24.301], [5.664, 0.369, 22.719], [10.86, 2.118, 24.675], [4.248, 2.118, 23.204], [9.495, 5.615, 23.192], [10.858, 5.621, 24.671], [8.055, 9.111, 24.72], [4.546, 2.161, 21.101], [2.802, 2.116, 24.728], [6.91, 0.362, 24.304], [5.662, 3.865, 22.72], [9.56, 0.398, 18.868], [7.805, 5.142, 17.013], [8.381, 3.864, 22.913], [5.907, 7.339, 20.584], [6.908, 7.363, 24.298], [9.755, 7.247, 19.158], [6.909, 3.864, 24.305], [9.497, 2.115, 23.197], [9.764, 5.53, 21.104], [1.765, 5.65, 20.826], [3.132, 3.866, 22.914], [7.06, 9.116, 20.59], [9.057, 2.573, 17.086], [10.909, 7.365, 22.708], [8.381, 0.364, 22.91], [9.9, 4.077, 18.964], [4.508, 5.637, 21.03], [3.282, 3.89, 16.265], [1.656, 3.866, 24.303], [8.542, 2.263, 19.24], [4.245, 5.618, 23.198], [2.801, 5.618, 24.722], [10.913, 0.37, 22.713], [7.056, 5.63, 20.979], [5.659, 7.363, 22.714], [8.054, 2.112, 24.724], [5.894, 0.25, 20.731], [2.144, 3.887, 19.029], [1.799, 9.251, 20.673], [11.115, 0.351, 20.509], [7.088, 1.869, 20.632], [1.797, 2.082, 20.807], [6.02, 7.46, 15.959], [3.891, 9.861, 17.02], [1.656, 7.365, 24.295], [9.811, 9.199, 20.997], [3.128, 7.366, 22.903], [5.611, 9.114, 24.67], [9.495, 9.115, 23.19], [5.804, 6.17, 17.272], [4.624, 0.449, 19.197], [8.379, 7.365, 22.902], [2.803, 9.113, 24.72], [11.203, 7.455, 20.564], [10.86, 9.116, 24.665], [5.61, 5.618, 24.675], [1.936, 0.582, 18.732], [4.704, 7.218, 18.934], [10.392, 2.124, 11.442], [7.222, 8.797, 16.144], [1.142, 1.046, 15.899], [2.574, 0.633, 16.942], [6.737, 1.579, 17.914], [6.978, 3.212, 16.745], [3.751, 5.596, 17.271], [3.333, 9.083, 19.122], [6.341, 4.157, 13.82], [7.332, 5.866, 13.628], [5.448, 4.405, 15.798], [8.509, 8.93, 19.066], [8.423, 7.999, 14.671], [5.567, 0.198, 17.462], [8.978, 0.633, 14.761], [6.748, 2.619, 11.173], [4.667, 3.88, 19.134], [3.838, 5.887, 11.296], [10.417, 10.213, 13.762], [9.767, 0.625, 16.727], [9.127, 8.971, 16.796], [1.254, 0.907, 13.242], [1.321, 2.548, 14.586], [7.119, 6.94, 18.81], [7.347, 3.898, 19.185], [6.786, 9.381, 17.887], [9.984, 4.582, 16.753], [10.26, 3.221, 13.875], [10.949, 8.913, 14.906]]}, "run_times": ["melt and quench of 2 cells with the learned potential PET-MAD, 64 runs (174 atoms): 2,272 to 5,808 s each on 4 vCPUs (AMD EPYC, Intel Xeon).", "r²SCAN relaxation, 127 runs (174 atoms): 98 to 1,355 s each on 16 vCPUs (AMD EPYC, Intel Xeon).", "HSE06 single point, 4 runs (174 atoms): 565 to 763 s each on 16 vCPUs (AMD EPYC)."]}